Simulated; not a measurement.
{"formula": "NaZnGaF6", "space_group": "P-31c", "property": "relaxed structure and formation energy", "method": {"name": "r²SCAN", "program": "dft", "known_error": "On oxides and halides in our tests, it missed measured formation enthalpies by 0.07 eV per atom and volumes by 1% on average. Its competing phases and elements may have used any of our builds. Put on one zero, their energies agreed within 0.13 meV per atom in nine of ten, but about one magnetic run in fifty ended in another state."}, "notes": ["A learned potential took the relaxation's first steps, and DFT finished it. No distortion of lower symmetry was looked for, except any that an order of spins or orbitals brings, so the crystal may be unstable against one.", "The hull is built from a list of measured and predicted phases of these elements, in the same method. Most of those were relaxed by a learned potential and then loosely by DFT, which in a few left the potential's cell as it was.", "The formation energy is relative to bcc Na, hcp Zn, α-Ga and F₂ molecules.", "Our list of phases has no other structure of this formula, so none was compared.", "The gap of a halide in r²SCAN is typically 25 to 35% too narrow, by our tests."], "structure": {"cell": {"a": 5.196, "c": 9.619}, "sites": [["Na", "2b", 0, 0, 0], ["Zn", "2c", "1/3", "2/3", 0.25], ["Ga", "2d", "2/3", "1/3", 0.25], ["F", "12i", 0.0196, 0.3726, 0.6409]], "relaxed_in": "r²SCAN", "before_relaxation": {"source": "a calculated one from the Alexandria database", "space_group": "P-31c", "cell": {"a": 5.298, "c": 9.848}, "sites": [["Na", "2b", 0, 0, 0], ["Zn", "2c", "1/3", "2/3", 0.25], ["Ga", "2d", "2/3", "1/3", 0.25], ["F", "12i", 0.02, 0.374, 0.6416]]}}, "values": {"formation_energy_eV_per_atom": -2.851, "energy_above_hull_meV_per_atom": 0, "cohesive_energy_eV_per_atom": 4.04, "band_gap_eV": 5.77, "gap_is_direct": false, "least_direct_gap_eV": 5.78, "density_g_per_cm3": 4.02, "volume_Å3_per_atom": 12.49, "magnetic_order": "none", "dimensions_of_bonding": 3, "is_polar": false, "nearest_neighbours_Å": {"Ga–F": 1.9, "Zn–F": 2.03, "Na–F": 2.32}, "neighbours": {"Na": "6 F at 2.32 Å [NaF₆ octahedron]", "Zn": "6 F at 2.03 Å [ZnF₆ octahedron, angles 77 to 96°]", "Ga": "6 F at 1.90 Å [GaF₆ octahedron, angles 84 to 92°]", "F": "1 Ga at 1.90 Å, 1 Zn at 2.03 Å (Ga–F–Zn 99°) and 1 Na at 2.32 Å"}, "shortest_distances_of_other_pairs_Å": {"Zn–Ga": 3.0, "Na–Zn": 3.84, "Na–Ga": 3.84}, "lowest_mixture_of_other_formulas": [{"formula": "NaGaF4", "space_group": "Pbcn", "share_of_atoms": 0.667, "formation_energy_eV_per_atom": -2.979, "structure_is_by_analogy": true}, {"formula": "ZnF2", "space_group": "P4_2/mnm", "share_of_atoms": 0.333, "formation_energy_eV_per_atom": -2.591, "structure_is_from": "the Materials Project"}], "energy_above_that_mixture_meV_per_atom": -1}, "notes_on_the_results": {"notes": ["Through its 6 F, Na shares corners with 6 Zn and 6 Ga. Through its 6 F, Zn shares edges with 3 Ga, and corners with 6 Na. Through its 6 F, Ga shares edges with 3 Zn, and corners with 6 Na.", "The relaxed crystal is itself among the listed phases, one from Alexandria.", "No moments survive from a start with parallel spins.", "The band gap is indirect, from a point near k = (0.34, 0.32, 0.44) to Γ. The least direct gap lies at Γ. Here k is in the reciprocal axes of the conventional cell."]}, "run_times": {"relaxation_and_ground_state": ["The learned potential PET-MAD, first guess at the structure, which DFT may not use (18 atoms): 13 s on 4 vCPUs (AMD EPYC).", "r²SCAN single point, 2 runs (18 atoms): 10 s (196 k-points) and 11 s (48 k-points, spin-polarised) on 4 vCPUs (AMD EPYC).", "r²SCAN relaxation (18 atoms, 48 k-points, 6 steps): 11 s on 4 vCPUs (AMD EPYC).", "r²SCAN single point with band energies (18 atoms, 48 k-points, bands at 52 k-points): 6 s on 16 vCPUs (AMD EPYC).", "r²SCAN single point with band energies (18 atoms, 48 k-points, bands at 15 k-points): 8 s on 4 vCPUs (AMD EPYC).", "Together these used 5.1 vCPU-minutes."]}}